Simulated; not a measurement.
{"formula": "Cs5P2Br2", "space_group": "Cmce", "property": "Bader charges", "method": {"name": "r²SCAN+rVV10, with Bader's analysis of the density", "program": "our DFT code", "known_error": "In our tests on over 100 crystals, our DFT code's and VASP's mean charges of an element differed by 0.01 e in the median, and by about 0.3 e at most, in perchlorates, where our DFT code's match a calculation with all the electrons."}, "notes": ["A Bader charge is not an oxidation state: in a salt it's usually smaller, and in an alloy it also counts how the atoms share the space.", "Our own script averages the atoms' charges, and gives any maximum of the density on a bond between two like atoms of a non-metal or metalloid to those atoms.", "The remaining notes are on the crystal's structure and ground state.", "r²SCAN+rVV10 can choose the wrong magnetic order, or give one to a crystal that really has none."], "caution": "The crystal's structure or ground state is in some doubt; see the notes after the results.", "values": {"mean_charges_e": {"Cs": 0.75, "P": -1.04, "Br": -0.83}, "mean_basin_volumes_Å3": {"Cs": 39.0, "P": 38.6, "Br": 45.6}}, "structure": {"cell": {"a": 17.412, "b": 9.129, "c": 9.146}, "sites": [["Cs", "4a", 0, 0, 0], ["Cs", "16g", 0.1326, 0.1938, 0.3075], ["P", "8f", 0, 0.0837, 0.5835], ["Br", "8d", 0.2131, 0, 0]], "relaxed_in": "r²SCAN+rVV10", "starting_structure": "a calculated one from the Alexandria database"}, "ground_state": {"method": "r²SCAN+rVV10", "program": "our DFT code", "energy_above_hull_meV_per_atom": 20, "magnetic_order": "ferromagnetic", "kind_of_order_is_decided_in_this_method": false}, "notes_on_the_results": {"notes": ["The remaining notes are on the crystal's structure and ground state.", "The magnetic order is undecided, since a rougher run with opposed spins, which are slight within the atomic spheres, ended near or below parallel spins and wasn't followed up.", "In r²SCAN+rVV10, a gap as narrow as this crystal's is often half the real one, or less."]}, "run_times": {"this_property": ["Our DFT code, r²SCAN+rVV10 single point with Bader charges (18 atoms, 144 k-points, spin-polarised): 93 s on 16 vCPUs (Intel Xeon)."]}}